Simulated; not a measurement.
{"formula": "BaZnV2O7", "space_group": "P2_1/c", "property": "phonon spectrum", "method": {"name": "harmonic phonons by finite displacements in r²SCAN", "program": "The DFT code for the forces and phonopy 4.13 for the interpolation, with our own scripts for the force constants and sums", "known_error": "In our tests of r²SCAN on insulators without moments, the highest optical frequency at Γ, without any longitudinal shift, was typically 1.3% from the measured one (91 crystals) and the entropy at 298 K 1.2% (62), with nine in ten within about 6 and 4%, but one soft polar mode was 30% too low."}, "notes": ["The force constants are from frozen waves at 8 distinct wavevectors, on a superlattice that is at least 11 Å across.", "The LO–TO splitting is from Born charges and ε∞ found by perturbation theory with r²SCAN.", "The optical frequencies at Γ are without the shift of the longitudinal modes.", "The sums over the modes are given whether or not the crystal survives to each temperature, and leave out anharmonicity and thermal expansion.", "An instability between the calculated wavevectors could be missed, as could a weak one to a uniform strain.", "The Debye temperature is that of a Debye spectrum with the same mean frequency, and can lie far from the usual one, which rests on the sound waves.", "The dispersion's lines are in the reciprocal axes of the conventional cell, and run from Γ up to the wave that doubles the primitive cell. A point with * is interpolated, which is least sure for the lowest branches, and can make a real mode imaginary. At ζ = 0 the longitudinal modes have their shift for that direction. Only the lowest and the highest modes are listed, and … stands for the rest.", "Wavevectors q are in the reciprocal axes of the conventional cell.", "The remaining notes are on the crystal's structure and ground state.", "In our tests on thirteen oxides of pentavalent V, the gap in r²SCAN was from 13% narrower than the measured one to 30% wider, and more often wider."], "caution": "The crystal's structure or ground state is in some doubt; see the notes after the results.", "values": {"has_imaginary_modes": false, "highest_frequency_cm-1": 990, "optical_frequencies_at_gamma_cm-1": [30, 36, 37, 39, 55, 57, 62, 67, 68, 79, 83, 84, 86, 87, 96, 96, 97, 99, 100, 105, 109, 109, 110, 117, 124, 125, 128, 128, 132, 133, 140, 143, 143, 146, 149, 149, 153, 157, 161, 161, 166, 176, 182, 186, 187, 190, 192, 192, 197, 217, 228, 228, 235, 235, 240, 244, 244, 247, 252, 252, 253, 269, 274, 275, 275, 284, 285, 290, 292, 315, 317, 339, 342, 345, 345, 357, 358, 368, 372, 378, 379, 381, 382, 384, 398, 407, 414, 416, 417, 419, 429, 435, 437, 449, 452, 457, 458, 643, 647, 662, 663, 689, 699, 707, 744, 763, 766, 767, 772, 796, 799, 815, 818, 854, 867, 869, 873, 877, 888, 896, 908, 911, 912, 926, 927, 942, 964, 976, 983], "highest_longitudinal_frequency_at_gamma_cm-1": 990, "frequencies_at_zone_boundary_cm-1": {"q = (0, 1/2, 0)": [21, 21, 22, 22, 38, 38, 55, 55, 59, 59, 66, 66, 73, 73, 87, 87, 90, 90, 93, 93, 98, 98, 104, 104, 114, 114, 122, 122, 126, 126, 134, 134, 143, 143, 144, 144, 150, 150, 154, 154, 161, 161, 165, 165, 181, 181, 186, 186, 191, 191, 195, 195, 228, 228, 230, 230, 232, 232, 243, 243, 252, 252, 254, 254, 271, 271, 275, 275, 284, 284, 290, 290, 316, 316, 342, 342, 345, 345, 358, 358, 370, 370, 378, 378, 384, 384, 388, 388, 413, 413, 418, 418, 424, 424, 439, 439, 451, 451, 458, 458, 645, 645, 663, 663, 694, 694, 745, 745, 766, 766, 773, 773, 797, 797, 817, 817, 859, 859, 874, 874, 882, 882, 904, 904, 910, 910, 932, 932, 969, 969, 988, 988], "q = (1/2, 0, 1/2)": [28, 28, 46, 46, 53, 53, 58, 58, 69, 69, 78, 78, 79, 79, 92, 92, 96, 96, 104, 104, 109, 109, 112, 112, 114, 114, 123, 123, 135, 135, 151, 151, 155, 155, 159, 159, 167, 167, 174, 174, 180, 180, 185, 185, 199, 199, 205, 205, 210, 210, 213, 213, 224, 224, 232, 232, 236, 236, 241, 241, 247, 247, 254, 254, 261, 261, 267, 267, 302, 302, 305, 305, 327, 327, 336, 336, 339, 339, 346, 346, 354, 354, 365, 365, 380, 380, 390, 390, 394, 394, 402, 402, 421, 421, 429, 429, 452, 452, 453, 453, 649, 649, 655, 655, 675, 675, 680, 680, 796, 796, 825, 825, 843, 843, 854, 854, 858, 858, 870, 870, 890, 890, 909, 909, 920, 920, 939, 939, 947, 947, 954, 954], "q = (0, 0, 1/2)": [32, 32, 37, 37, 46, 46, 59, 59, 70, 70, 76, 76, 78, 78, 83, 83, 87, 87, 90, 90, 101, 101, 104, 104, 112, 112, 114, 114, 115, 115, 132, 132, 136, 136, 142, 142, 152, 152, 155, 155, 163, 163, 168, 168, 180, 180, 186, 186, 190, 190, 210, 210, 218, 218, 233, 233, 237, 237, 244, 244, 247, 247, 255, 255, 266, 266, 274, 274, 283, 283, 286, 286, 321, 321, 334, 334, 354, 354, 356, 356, 376, 376, 377, 377, 380, 380, 388, 388, 412, 412, 417, 417, 423, 423, 440, 440, 449, 449, 460, 460, 647, 647, 661, 661, 698, 698, 716, 716, 771, 771, 779, 779, 797, 797, 813, 813, 862, 862, 876, 876, 896, 896, 907, 907, 912, 912, 939, 939, 951, 951, 975, 975], "q = (0, 1/2, 1/2)": [33, 33, 36, 36, 53, 53, 65, 65, 67, 67, 72, 72, 76, 76, 83, 83, 87, 87, 93, 93, 97, 97, 102, 102, 108, 108, 115, 115, 118, 118, 135, 135, 135, 135, 139, 139, 151, 151, 160, 160, 162, 162, 166, 166, 181, 181, 187, 187, 189, 189, 211, 211, 226, 226, 228, 228, 237, 237, 241, 241, 247, 247, 253, 253, 267, 267, 274, 274, 283, 283, 285, 285, 321, 321, 334, 334, 354, 354, 357, 357, 376, 376, 377, 377, 384, 384, 386, 386, 413, 413, 417, 417, 423, 423, 440, 440, 449, 449, 460, 460, 646, 646, 661, 661, 704, 704, 712, 712, 771, 771, 780, 780, 797, 797, 814, 814, 862, 862, 876, 876, 902, 902, 902, 902, 910, 910, 934, 934, 958, 958, 974, 974], "q = (1/2, 1/2, 1/2)": [37, 37, 38, 38, 52, 52, 64, 64, 67, 67, 70, 70, 83, 83, 92, 92, 102, 102, 105, 105, 106, 106, 112, 112, 113, 113, 122, 122, 134, 134, 152, 152, 156, 156, 158, 158, 167, 167, 178, 178, 178, 178, 185, 185, 199, 199, 203, 203, 212, 212, 213, 213, 225, 225, 231, 231, 238, 238, 239, 239, 250, 250, 250, 250, 263, 263, 265, 265, 302, 302, 305, 305, 327, 327, 336, 336, 339, 339, 345, 345, 357, 357, 363, 363, 380, 380, 390, 390, 394, 394, 402, 402, 421, 421, 428, 428, 452, 452, 452, 452, 650, 650, 654, 654, 677, 677, 679, 679, 795, 795, 826, 826, 842, 842, 853, 853, 859, 859, 871, 871, 891, 891, 905, 905, 920, 920, 943, 943, 950, 950, 950, 950], "q = (1/2, 0, 0)": [44, 47, 49, 50, 53, 63, 65, 70, 70, 74, 76, 77, 84, 86, 88, 90, 91, 94, 96, 98, 107, 108, 110, 110, 111, 114, 125, 127, 141, 144, 146, 147, 150, 154, 158, 161, 164, 165, 175, 177, 178, 183, 184, 186, 186, 194, 207, 207, 208, 208, 210, 221, 225, 227, 231, 232, 233, 238, 238, 242, 244, 249, 250, 256, 259, 263, 267, 267, 304, 306, 307, 308, 327, 330, 333, 335, 342, 343, 349, 350, 352, 358, 359, 364, 380, 386, 386, 390, 392, 393, 396, 400, 421, 429, 432, 434, 450, 451, 452, 453, 648, 651, 652, 657, 674, 674, 679, 681, 782, 784, 809, 820, 836, 848, 857, 859, 859, 862, 868, 874, 894, 902, 911, 912, 914, 922, 924, 936, 945, 945, 954, 965], "q = (1/2, 1/2, 0)": [45, 45, 50, 50, 59, 59, 68, 68, 75, 75, 78, 78, 80, 80, 87, 87, 94, 94, 100, 100, 104, 104, 108, 108, 113, 113, 126, 126, 142, 142, 148, 148, 150, 150, 161, 161, 164, 164, 175, 175, 182, 182, 184, 184, 190, 190, 207, 207, 209, 209, 216, 216, 225, 225, 231, 231, 236, 236, 239, 239, 245, 245, 254, 254, 261, 261, 266, 266, 305, 305, 307, 307, 328, 328, 334, 334, 343, 343, 350, 350, 355, 355, 362, 362, 382, 382, 390, 390, 392, 392, 397, 397, 423, 423, 436, 436, 450, 450, 452, 452, 649, 649, 654, 654, 677, 677, 678, 678, 783, 783, 814, 814, 845, 845, 852, 852, 866, 866, 870, 870, 896, 896, 910, 910, 918, 918, 930, 930, 949, 949, 957, 957]}, "dispersion_cm-1": {"(ζ, 0, 0)": {"ζ = 0": [0, 0, 0, 30, 36, 37, 39, 55, 57, 62, 67, 75, 79, 83, 83, 86, 89, "…", 942, 949, 964, 976, 983], "ζ = 1/4*": [27, 38, 44, 45, 50, 54, 58, 63, 67, 68, 70, 78, 81, 87, 87, "…", 943, 948, 954, 964, 967], "ζ = 1/2": [44, 47, 49, 50, 53, 63, 65, 70, 70, 74, 76, 77, 84, 86, 88, 90, "…", 936, 945, 945, 954, 965]}, "(0, ζ, 0)": {"ζ = 0": [0, 0, 0, 33, 36, 37, 39, 56, 57, 62, 67, 69, 79, 83, 84, 86, 87, "…", 936, 964, 976, 983, 990], "ζ = 1/4*": [11, 12, 28, 29, 32, 38, 39, 56, 60, 64, 66, 68, 76, 80, 84, "…", 935, 965, 973, 985, 990], "ζ = 1/2": [21, 21, 22, 22, 38, 38, 55, 55, 59, 59, 66, 66, 73, 73, 87, 87, 90, 90, 93, 93, 98, 98, 104, 104, 114, 114, 122, 122, 126, 126, "…", 904, 904, 910, 910, 932, 932, 969, 969, 988, 988]}, "(0, 0, ζ)": {"ζ = 0": [0, 0, 0, 30, 36, 37, 39, 55, 57, 62, 67, 69, 81, 83, 83, 86, 93, "…", 942, 951, 964, 980, 983], "ζ = 1/4*": [20, 22, 33, 36, 40, 44, 49, 55, 57, 64, 70, 75, 78, 79, 84, "…", 944, 949, 960, 976, 979], "ζ = 1/2": [32, 32, 37, 37, 46, 46, 59, 59, 70, 70, 76, 76, 78, 78, 83, 83, 87, 87, 90, 90, 101, 101, 104, 104, 112, 112, 114, 114, 115, 115, "…", 907, 907, 912, 912, 939, 939, 951, 951, 975, 975]}}, "density_of_states": {"bin_width_cm-1": 50, "percent_of_modes": [4, 11, 12, 11, 10, 7, 6, 8, 6, 3, 0, 0, 1, 4, 1, 3, 3, 5, 5, 2]}, "mean_frequency_cm-1": 370, "mean_frequency_by_element_cm-1": {"Ba": 87, "Zn": 167, "V": 412, "O": 427}, "debye_temperature_of_the_mean_frequency_K": 709, "widest_gap_cm-1": 176, "branch_groups": [{"branches": 72, "range_cm-1": [0, 308], "kinetic_energy_percent": {"O": 50, "V": 18, "Ba": 17, "Zn": 16}}, {"branches": 24, "range_cm-1": [315, 440], "kinetic_energy_percent": {"O": 86, "V": 11}}, {"branches": 4, "range_cm-1": [447, 467], "kinetic_energy_percent": {"O": 84, "V": 10}}, {"branches": 4, "range_cm-1": [643, 663], "kinetic_energy_percent": {"O": 68, "V": 31}}, {"branches": 28, "range_cm-1": [674, 990], "kinetic_energy_percent": {"O": 75, "V": 25}}], "zero_point_energy_meV_per_atom": 68.7, "vibrational_free_energy_meV_per_atom": {"50 K": 68, "100 K": 66, "200 K": 53, "298 K": 34, "600 K": -63, "1000 K": -245}, "vibrational_entropy_J_per_K_mol_atoms": {"50 K": 2.6, "100 K": 7.3, "200 K": 16.0, "298 K": 22.9, "600 K": 37.5, "1000 K": 49.5}, "isochoric_heat_capacity_J_per_K_mol_atoms": {"50 K": 4.5, "100 K": 9.6, "200 K": 15.5, "298 K": 18.7, "600 K": 22.7, "1000 K": 24.1}, "isochoric_specific_heat_at_298_K_J_per_g_K": 0.494, "mean_on_site_force_constant_N_per_m": {"Ba": 80, "Zn": 146, "V": 796, "O": 245}, "rms_displacement_along_one_axis_at_298_K_Å": {"Ba": 0.118, "Zn": 0.112, "V": 0.097, "O": 0.127}, "rms_displacement_along_one_axis_at_0_K_Å": {"Ba": 0.042, "Zn": 0.047, "V": 0.042, "O": 0.065}, "rms_displacement_by_axis_at_298_K_Å": {"Ba": {"a": 0.136, "b": 0.095, "c": 0.11}, "Zn": {"a": 0.103, "b": 0.112, "c": 0.105}, "V": {"a": 0.092, "b": 0.096, "c": 0.101}, "O": {"a": 0.128, "b": 0.12, "c": 0.13}}}, "structure": {"cell": {"a": 5.561, "b": 15.182, "c": 8.762, "beta": 122.33}, "sites": [["Ba", "4e", 0.069, 0.2161, 0.353], ["Zn", "4e", 0.0728, 0.5494, 0.867], ["V", "4e", 0.4161, 0.0631, 0.2134], ["V", "4e", 0.4165, 0.6323, 0.6668], ["O", "4e", 0.2185, 0.1421, 0.7099], ["O", "4e", 0.2222, 0.5534, 0.1311], ["O", "4e", 0.2397, 0.053, 0.3216], ["O", "4e", 0.2694, 0.7156, 0.5234], ["O", "4e", 0.2976, 0.6369, 0.808], ["O", "4e", 0.312, 0.5268, 0.5581], ["O", "4e", 0.3495, 0.1616, 0.1201]], "relaxed_in": "r²SCAN", "starting_structure": "a calculated one from the Materials Project"}, "ground_state": {"method": "r²SCAN", "program": "dft", "energy_above_hull_meV_per_atom": 0, "magnetic_order": "none"}, "notes_on_the_results": {"notes": ["The zone's boundary is listed only where a wave doubles the cell. The softest mode there has 37% of its kinetic energy on Ba, 25% on O, 21% on V and 16% on Zn.", "The remaining notes are on the crystal's structure and ground state.", "Learned potentials relaxed some other structures of this formula and put them higher, and DFT didn't calculate them, so one may still be lower."]}, "run_times": {"this_property": ["r²SCAN single point, 298 runs: from 11 s (44 atoms, 32 k-points) to 2.0 min (88 atoms, 16 k-points) on 16 vCPUs, summing to 3.8 h.", "r²SCAN DFPT permittivity and Born charges with their ground state (44 atoms, 18 k-points, further k-points of its own for the field's response): 70 s on 16 vCPUs (Intel Xeon).", "phonopy, phonon spectrum and thermal properties from given force constants (44 atoms): 18 s on 4 vCPUs (AMD EPYC).", "phonopy, phonon density of states from given force constants (44 atoms): 6 s on 4 vCPUs (AMD EPYC).", "phonopy, phonon dispersion from given force constants (44 atoms): 4 s on 4 vCPUs (AMD EPYC).", "Together these used 61 vCPU-hours."]}}